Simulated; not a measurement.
{"material": "amorphous Al₁O₀.₆N₀.₆ on monolayer MoS₂", "family": "amorphous insulators on monolayer channels", "design": {"channel": "MoS2", "host": "Al", "guest": "Al", "share": 0.1, "nitrogen": 0.5}, "what": "one periodic stack of amorphous Al₁O₀.₆N₀.₆ and monolayer MoS₂, with two interfaces", "formula": "Al69Mo12H8N43O43S24", "method": "A stack is periodic, with one perfect trigonal prismatic sheet of 12 formula units between the two faces of a film of the insulator. The film was melted and quenched alone by the learned potential PET-MAD, with every mass set to 25 u, and four hydrogens on each face, which extra anions balance (two H₂O in an oxide). Restraints kept it within 21 Å, the anions apart, and each hydrogen on an anion near its face. That potential, with D3's dispersion, laid the sheet on the film and set the stack's height. Then r²SCAN+rVV10 relaxed its atoms for up to about eight steps at Γ, and r²SCAN at one other k-point lined up the sheet and the film's middle by the potentials at their atoms. The insulator's edges are medians over 6 cells of the glass alone, which PET-MAD quenched and r²SCAN relaxed. They are from PBE0 with 1/ε∞ of exact exchange, in one snapshot of PET-MAD's zero-point and 300 K vibrations. The sheet is cut from the 2H crystal, as r²SCAN+rVV10 relaxes that. Its edges are the free sheet's in HSE06, each moved as spin–orbit coupling moves r²SCAN's. The code is our DFT code, but for the crystal, the spin–orbit shifts and the glass's ε∞, which are VASP's.", "check_against_measurements": {"summary": "This method failed its check, against 20 barriers for holes by photoemission on MoS₂ and WS₂ of one or more layers. A change of insulator was 1.31 eV off (root mean square), where 0.5 was allowed and predicting no change gives 1.28. The values were 1.0 eV off, and the worst, one each of TiO₂ and ZnO, 2.5 eV. Three changes of channel on silica were 0.95 eV off, against 0.57. Six conduction edges by internal photoemission were from 0.4 eV too low to 1.4 eV too high. These figures are from before hydrogen was tethered to the anions in the melt. The channel's gap, which the barrier for electrons subtracts, is unchecked, as are the density, the permittivity and the bonds.", "properties": {}}, "caveats": ["The barriers rest on the dipoles of the film's faces, which the potential and the assumed amount of hydrogen set, and the standard errors leave that out. The potential feels no long-range field, and nothing keeps a film unpolarised. So a stack's barriers are for the film's middle, between faces whose own can differ by 2 eV. An insulator that is grown on a sheet may meet it quite differently, and its screening of the sheet's gap isn't included.", "A stack has a gap if r²SCAN gives it over 0.3 eV at its one k-point. The others are averaged in, and the mean is unsound if they are the majority.", "By our own rule, a cell is partly crystallised if its cations' strongest Bragg peak is over half a perfect crystal's. Glassy ones have 0.15 to 0.4 of it, and some lie between.", "The hybrid's gaps of these glasses can miss those of real films by about 2 eV either way. Silica's is 9.9 eV against a measured 8.9 (Afanas'ev and Stesmans, 2000).", "The quick quench leaves defects in some films, such as molecules of water, or silicon with under four anions."], "against_photoemission": "This very pair wasn't compared. In the check's Al₂O₃ on monolayer MoS₂, the insulator's conduction edge over the channel's valence edge is 0.31 eV above one group's measured value, and the barrier for holes is 0.61 eV below one group's measured value. In the check's Al₂O₃ on multilayer MoS₂, the barrier for holes is within 0.1 eV of the median of 2 series of measurements (whose values span 0.0 eV). Nitrogen moves the valence edge, and this design may miss by another amount.", "this_stack": {"electron_barrier_ev": 1.728, "hole_barrier_ev": 0.876, "r2scan_gap_at_one_k_point_ev": 1.159}, "mean_of_all_stacks": {"electron_barrier_ev": 1.846, "hole_barrier_ev": 0.762, "percent_with_a_gap": 87.5}, "partly_crystallised": false, "strongest_bragg_peak_of_the_cations": 0.172, "closest_pair_across_without_hydrogen": {"atoms": "S–O", "angstrom": 3.08}, "hydrogens_on_no_anion": 0, "oxygens_with_two_or_more_hydrogens": 0, "quench_ps": 14.4, "structure_from_learned_potential": {"lattice_angstrom": [[11.0, 0.0, 0.0], [-5.5, 9.526, 0.0], [0.0, 0.0, 26.412]], "sites_fractional": [["Mo", 0.1641, 0.6544, 0.0527], ["S", 0.831, 0.3214, 0.994], ["S", 0.83, 0.3204, 0.1119], ["Mo", 0.332, 0.9866, 0.0529], ["S", 0.9966, 0.6539, 0.9943], ["S", 0.9978, 0.6538, 0.1121], ["Mo", 0.1636, 0.1529, 0.0534], ["S", 0.8306, 0.8204, 0.9945], ["S", 0.8302, 0.8205, 0.1123], ["Mo", 0.3316, 0.4872, 0.0531], ["S", 0.9954, 0.1531, 0.9949], ["S", 0.9966, 0.1536, 0.1121], ["Mo", 0.4973, 0.8197, 0.0524], ["S", 0.1651, 0.488, 0.9948], ["S", 0.1629, 0.4861, 0.111], ["Mo", 0.4979, 0.3202, 0.0533], ["S", 0.1637, 0.9841, 0.9952], ["S", 0.1647, 0.9865, 0.1122], ["Mo", 0.6641, 0.654, 0.0533], ["S", 0.331, 0.3202, 0.9945], ["S", 0.3308, 0.3204, 0.1121], ["Mo", 0.8295, 0.986, 0.0533], ["S", 0.4978, 0.6528, 0.9941], ["S", 0.4975, 0.6545, 0.1118], ["Mo", 0.6644, 0.1535, 0.0527], ["S", 0.3311, 0.8202, 0.9934], ["S", 0.3313, 0.8205, 0.1109], ["Mo", 0.831, 0.4875, 0.0533], ["S", 0.4985, 0.1541, 0.9939], ["S", 0.4982, 0.1532, 0.1117], ["Mo", 0.9962, 0.8192, 0.0536], ["S", 0.6645, 0.4876, 0.9944], ["S", 0.6642, 0.4875, 0.1123], ["Mo", 0.9963, 0.3201, 0.0529], ["S", 0.6644, 0.9869, 0.9938], ["S", 0.6629, 0.9868, 0.1116], ["Al", 0.3986, 0.4958, 0.6752], ["Al", 0.884, 0.2669, 0.5963], ["Al", 0.3104, 0.9412, 0.4631], ["Al", 0.1951, 0.1687, 0.2987], ["N", 0.307, 0.3151, 0.6404], ["Al", 0.9966, 0.0606, 0.7773], ["O", 0.3155, 0.0906, 0.7085], ["Al", 0.5602, 0.6372, 0.4251], ["N", 0.7963, 0.7128, 0.5531], ["N", 0.5975, 0.8944, 0.5709], ["O", 0.1635, 0.1218, 0.8059], ["O", 0.0747, 0.0635, 0.5786], ["O", 0.0406, 0.3751, 0.7264], ["Al", 0.6969, 0.921, 0.628], ["Al", 0.6847, 0.904, 0.396], ["Al", 0.7136, 0.729, 0.807], ["O", 0.9706, 0.1758, 0.8175], ["Al", 0.3894, 0.6913, 0.3498], ["Al", 0.0049, 0.6264, 0.3095], ["Al", 0.803, 0.1706, 0.8091], ["N", 0.5682, 0.7257, 0.3657], ["Al", 0.4484, 0.7142, 0.5779], ["Al", 0.4004, 0.1119, 0.2391], ["Al", 0.4802, 0.154, 0.5216], ["Al", 0.0451, 0.1124, 0.3768], ["Al", 0.8634, 0.6795, 0.4063], ["N", 0.0905, 0.8315, 0.5763], ["N", 0.3953, 0.1391, 0.5875], ["Al", 0.1586, 0.2562, 0.5968], ["N", 0.5107, 0.0279, 0.4776], ["O", 0.8909, 0.2573, 0.532], ["O", 0.1289, 0.4773, 0.4855], ["O", 0.3228, 0.3755, 0.8468], ["Al", 0.5559, 0.9964, 0.3091], ["Al", 0.9388, 0.8666, 0.5889], ["O", 0.2744, 0.6408, 0.403], ["N", 0.6622, 0.3833, 0.3002], ["O", 0.0829, 0.8514, 0.8394], ["Al", 0.5128, 0.2587, 0.3368], ["N", 0.563, 0.2978, 0.7977], ["Al", 0.0414, 0.4428, 0.7902], ["Al", 0.2489, 0.9446, 0.3366], ["O", 0.1906, 0.7753, 0.3045], ["N", 0.5571, 0.5878, 0.2631], ["Al", 0.1732, 0.7474, 0.6136], ["O", 0.1296, 0.1092, 0.8962], ["N", 0.8166, 0.8971, 0.2796], ["O", 0.0542, 0.387, 0.3901], ["N", 0.8587, 0.3625, 0.8165], ["Al", 0.4512, 0.3896, 0.8014], ["Al", 0.3844, 0.5648, 0.8423], ["O", 0.419, 0.7017, 0.5077], ["N", 0.9845, 0.6208, 0.3832], ["Al", 0.8579, 0.0763, 0.3033], ["N", 0.1112, 0.9998, 0.3362], ["O", 0.9236, 0.5435, 0.5324], ["Al", 0.0006, 0.7354, 0.7925], ["Al", 0.4912, 0.251, 0.7317], ["N", 0.5988, 0.3433, 0.5196], ["O", 0.8128, 0.6262, 0.8057], ["N", 0.0495, 0.1044, 0.708], ["O", 0.5808, 0.9853, 0.3799], ["N", 0.5124, 0.2656, 0.4093], ["Al", 0.9487, 0.8521, 0.3049], ["Al", 0.2051, 0.4464, 0.4288], ["O", 0.3562, 0.2845, 0.333], ["Al", 0.1274, 0.4827, 0.6705], ["O", 0.4358, 0.7177, 0.8755], ["N", 0.0523, 0.3219, 0.6295], ["N", 0.4053, 0.3664, 0.7321], ["N", 0.177, 0.2323, 0.4263], ["Al", 0.1941, 0.0228, 0.8532], ["Al", 0.7682, 0.7432, 0.4881], ["O", 0.0623, 0.6008, 0.6543], ["O", 0.2345, 0.5356, 0.805], ["N", 0.3056, 0.6036, 0.6982], ["N", 0.6903, 0.5834, 0.4416], ["N", 0.6701, 0.8289, 0.4607], ["Al", 0.2135, 0.021, 0.5631], ["Al", 0.6545, 0.403, 0.4544], ["Al", 0.5698, 0.8905, 0.503], ["N", 0.0578, 0.2121, 0.3124], ["O", 0.5446, 0.5708, 0.8154], ["N", 0.1784, 0.7554, 0.4822], ["O", 0.2573, 0.6695, 0.5792], ["O", 0.9425, 0.7882, 0.4638], ["N", 0.5767, 0.196, 0.682], ["N", 0.7282, 0.1205, 0.2837], ["O", 0.3528, 0.9485, 0.2146], ["Al", 0.2446, 0.2137, 0.7009], ["N", 0.2832, 0.6389, 0.2162], ["N", 0.2792, 0.0693, 0.4966], ["O", 0.4857, 0.2852, 0.2171], ["N", 0.3131, 0.8812, 0.6538], ["Al", 0.31, 0.8051, 0.2524], ["O", 0.742, 0.2586, 0.3726], ["Al", 0.3643, 0.3126, 0.4], ["Al", 0.9703, 0.6136, 0.708], ["N", 0.8398, 0.8812, 0.7623], ["Al", 0.6729, 0.1018, 0.6908], ["N", 0.5944, 0.9071, 0.6863], ["Al", 0.9327, 0.8951, 0.7014], ["Al", 0.0135, 0.7282, 0.515], ["N", 0.9596, 0.4402, 0.3061], ["O", 0.5832, 0.8066, 0.7885], ["Al", 0.4428, 0.3355, 0.5902], ["Al", 0.5791, 0.4357, 0.2536], ["N", 0.7891, 0.4758, 0.7156], ["Al", 0.2244, 0.1971, 0.4881], ["O", 0.2768, 0.3079, 0.5414], ["Al", 0.23, 0.8983, 0.7148], ["N", 0.7946, 0.1226, 0.7409], ["Al", 0.4074, 0.7999, 0.688], ["O", 0.9435, 0.7137, 0.2728], ["O", 0.3656, 0.0726, 0.8627], ["Al", 0.2499, 0.6611, 0.7609], ["O", 0.823, 0.7502, 0.3539], ["N", 0.635, 0.0581, 0.8423], ["Al", 0.2406, 0.6481, 0.5117], ["O", 0.8263, 0.3987, 0.4494], ["O", 0.2293, 0.1204, 0.2389], ["N", 0.4992, 0.6232, 0.6228], ["Al", 0.7584, 0.4447, 0.784], ["N", 0.4269, 0.0739, 0.3095], ["N", 0.0634, 0.614, 0.7683], ["Al", 0.5952, 0.1356, 0.4134], ["Al", 0.906, 0.419, 0.3853], ["Al", 0.7706, 0.2988, 0.3009], ["Al", 0.5786, 0.8685, 0.8505], ["Al", 0.9402, 0.4077, 0.4987], ["O", 0.8579, 0.0268, 0.3741], ["Al", 0.4149, 0.0732, 0.647], ["O", 0.729, 0.8339, 0.8644], ["O", 0.3386, 0.8427, 0.7481], ["Al", 0.1372, 0.2456, 0.8547], ["Al", 0.9577, 0.2059, 0.694], ["Al", 0.0948, 0.395, 0.3218], ["Al", 0.4126, 0.6243, 0.2612], ["O", 0.0833, 0.3558, 0.8841], ["Al", 0.6743, 0.72, 0.3112], ["O", 0.797, 0.1192, 0.6396], ["Al", 0.6763, 0.652, 0.6109], ["Al", 0.6985, 0.9219, 0.7441], ["N", 0.63, 0.463, 0.6156], ["Al", 0.1591, 0.7101, 0.4131], ["Al", 0.5274, 0.1392, 0.8382], ["O", 0.7976, 0.3623, 0.6082], ["O", 0.2797, 0.5284, 0.312], ["N", 0.4509, 0.8048, 0.2912], ["O", 0.3894, 0.4794, 0.4244], ["N", 0.0376, 0.81, 0.7195], ["Al", 0.7033, 0.3827, 0.6592], ["N", 0.8197, 0.8436, 0.6427], ["Al", 0.7457, 0.4579, 0.5627], ["O", 0.2671, 0.8954, 0.3983], ["H", 0.1862, 0.553, 0.2126], ["H", 0.2498, 0.1842, 0.2108], ["H", 0.3166, 0.6688, 0.18], ["H", 0.8003, 0.8904, 0.2416], ["H", 0.868, 0.381, 0.8546], ["H", 0.7564, 0.8208, 0.8977], ["H", 0.1283, 0.1098, 0.9325], ["H", 0.137, 0.4233, 0.9098]]}, "structure_after_r2scan": {"lattice_angstrom": [[11.0, 0.0, 0.0], [-5.5, 9.526, 0.0], [0.0, 0.0, 26.412]], "sites_fractional": [["Mo", 0.1513, 0.6344, 0.0535], ["S", 0.8179, 0.3005, 0.9943], ["S", 0.8168, 0.2992, 0.113], ["Mo", 0.319, 0.9676, 0.0532], ["S", 0.9841, 0.6333, 0.9946], ["S", 0.9849, 0.6334, 0.1132], ["Mo", 0.1505, 0.133, 0.0538], ["S", 0.8177, 0.7997, 0.9947], ["S", 0.8178, 0.7999, 0.1132], ["Mo", 0.3183, 0.4668, 0.0541], ["S", 0.9824, 0.1332, 0.995], ["S", 0.9838, 0.1329, 0.1131], ["Mo", 0.4844, 0.7996, 0.0529], ["S", 0.1518, 0.4676, 0.9956], ["S", 0.1495, 0.4655, 0.1124], ["Mo", 0.485, 0.3, 0.054], ["S", 0.1508, 0.9649, 0.995], ["S", 0.1521, 0.9668, 0.1129], ["Mo", 0.6511, 0.6331, 0.054], ["S", 0.3188, 0.301, 0.9951], ["S", 0.3175, 0.2993, 0.1131], ["Mo", 0.8172, 0.9661, 0.0539], ["S", 0.4845, 0.6321, 0.9945], ["S", 0.4849, 0.6341, 0.1129], ["Mo", 0.651, 0.1332, 0.0533], ["S", 0.318, 0.8003, 0.9937], ["S", 0.3189, 0.8021, 0.1114], ["Mo", 0.818, 0.4666, 0.0539], ["S", 0.4854, 0.1346, 0.994], ["S", 0.485, 0.1333, 0.1125], ["Mo", 0.9843, 0.7995, 0.054], ["S", 0.6514, 0.4667, 0.9947], ["S", 0.6515, 0.4667, 0.1132], ["Mo", 0.9833, 0.2993, 0.0537], ["S", 0.6512, 0.9662, 0.994], ["S", 0.65, 0.9661, 0.1126], ["Al", 0.4034, 0.5014, 0.6751], ["Al", 0.8902, 0.2733, 0.5966], ["Al", 0.3115, 0.9447, 0.4629], ["Al", 0.1948, 0.1705, 0.2987], ["N", 0.3125, 0.3212, 0.6405], ["Al", 0.0007, 0.0648, 0.7776], ["O", 0.3195, 0.0959, 0.7083], ["Al", 0.5608, 0.6411, 0.4251], ["N", 0.8036, 0.7241, 0.5522], ["N", 0.6013, 0.9003, 0.5709], ["O", 0.1688, 0.1282, 0.806], ["O", 0.0793, 0.0706, 0.5784], ["O", 0.0448, 0.3809, 0.7265], ["Al", 0.7013, 0.9274, 0.628], ["Al", 0.6839, 0.907, 0.3954], ["Al", 0.7194, 0.734, 0.8069], ["O", 0.9728, 0.1758, 0.8194], ["Al", 0.39, 0.6943, 0.3493], ["Al", 0.0058, 0.629, 0.3089], ["Al", 0.8087, 0.1761, 0.8103], ["N", 0.5687, 0.7284, 0.3652], ["Al", 0.4525, 0.7194, 0.5774], ["Al", 0.3994, 0.1128, 0.2384], ["Al", 0.4818, 0.1585, 0.5212], ["Al", 0.0445, 0.1138, 0.3766], ["Al", 0.8652, 0.684, 0.4056], ["N", 0.0933, 0.8372, 0.5765], ["N", 0.3999, 0.1442, 0.5874], ["Al", 0.1645, 0.2636, 0.5969], ["N", 0.5122, 0.0322, 0.4771], ["O", 0.8942, 0.2624, 0.532], ["O", 0.1314, 0.4819, 0.4854], ["O", 0.3274, 0.3825, 0.8473], ["Al", 0.5564, 0.9987, 0.3082], ["Al", 0.9436, 0.876, 0.5886], ["O", 0.2747, 0.644, 0.4025], ["N", 0.662, 0.3859, 0.2993], ["O", 0.0842, 0.8581, 0.8398], ["Al", 0.5131, 0.2612, 0.336], ["N", 0.5672, 0.302, 0.798], ["Al", 0.0459, 0.4516, 0.7895], ["Al", 0.2488, 0.9467, 0.3363], ["O", 0.1913, 0.7777, 0.3041], ["N", 0.5574, 0.5906, 0.262], ["Al", 0.1767, 0.7528, 0.6134], ["O", 0.1372, 0.1153, 0.8969], ["N", 0.8162, 0.8993, 0.2787], ["O", 0.0557, 0.3898, 0.3899], ["N", 0.8646, 0.3688, 0.8168], ["Al", 0.4556, 0.3949, 0.8018], ["Al", 0.3908, 0.572, 0.8422], ["O", 0.4218, 0.7077, 0.5074], ["N", 0.9852, 0.6237, 0.3825], ["Al", 0.8583, 0.0792, 0.3026], ["N", 0.1107, 0.0012, 0.3357], ["O", 0.9237, 0.5467, 0.5321], ["Al", 0.0054, 0.7419, 0.7926], ["Al", 0.4937, 0.2545, 0.732], ["N", 0.6007, 0.347, 0.519], ["O", 0.8179, 0.6314, 0.8057], ["N", 0.0535, 0.1096, 0.7083], ["O", 0.5806, 0.9883, 0.3788], ["N", 0.5135, 0.269, 0.4087], ["Al", 0.9487, 0.8536, 0.3036], ["Al", 0.2065, 0.4493, 0.4286], ["O", 0.356, 0.286, 0.3328], ["Al", 0.1322, 0.4895, 0.6708], ["O", 0.4428, 0.723, 0.877], ["N", 0.0592, 0.3305, 0.6295], ["N", 0.41, 0.3712, 0.7325], ["N", 0.1774, 0.2339, 0.4262], ["Al", 0.1993, 0.029, 0.8531], ["Al", 0.7717, 0.7501, 0.4873], ["O", 0.0665, 0.6067, 0.6544], ["O", 0.2394, 0.5431, 0.8058], ["N", 0.3104, 0.61, 0.6985], ["N", 0.6924, 0.5885, 0.4414], ["N", 0.6717, 0.8334, 0.46], ["Al", 0.2179, 0.0261, 0.5633], ["Al", 0.6563, 0.4074, 0.4539], ["Al", 0.5729, 0.896, 0.5027], ["N", 0.0577, 0.214, 0.3122], ["O", 0.5501, 0.5763, 0.8156], ["N", 0.1786, 0.7589, 0.4822], ["O", 0.261, 0.6748, 0.5791], ["O", 0.9452, 0.7939, 0.4626], ["N", 0.5814, 0.2021, 0.6823], ["N", 0.7286, 0.1236, 0.2824], ["O", 0.3509, 0.9491, 0.2137], ["Al", 0.2488, 0.2195, 0.701], ["N", 0.2773, 0.636, 0.2167], ["N", 0.282, 0.074, 0.4966], ["O", 0.4864, 0.2866, 0.2158], ["N", 0.3169, 0.8869, 0.6535], ["Al", 0.3096, 0.8065, 0.252], ["O", 0.7429, 0.2616, 0.3719], ["Al", 0.3655, 0.3152, 0.3998], ["Al", 0.9753, 0.6202, 0.7082], ["N", 0.8433, 0.886, 0.7622], ["Al", 0.6787, 0.1089, 0.6913], ["N", 0.5994, 0.9142, 0.6864], ["Al", 0.9363, 0.9007, 0.7012], ["Al", 0.0119, 0.7325, 0.5154], ["N", 0.9602, 0.4426, 0.3059], ["O", 0.5858, 0.8117, 0.789], ["Al", 0.4477, 0.3405, 0.59], ["Al", 0.579, 0.438, 0.2526], ["N", 0.7954, 0.4807, 0.7158], ["Al", 0.2252, 0.2007, 0.4884], ["O", 0.2815, 0.3137, 0.5412], ["Al", 0.2342, 0.9036, 0.7145], ["N", 0.7989, 0.1282, 0.7419], ["Al", 0.4121, 0.8062, 0.6873], ["O", 0.9447, 0.7156, 0.2714], ["O", 0.3703, 0.0768, 0.8633], ["Al", 0.2573, 0.6689, 0.7612], ["O", 0.823, 0.7512, 0.3525], ["N", 0.6409, 0.0637, 0.8439], ["Al", 0.243, 0.6528, 0.5117], ["O", 0.8288, 0.4031, 0.4488], ["O", 0.2298, 0.1235, 0.2385], ["N", 0.504, 0.6293, 0.6226], ["Al", 0.7621, 0.4495, 0.7841], ["N", 0.4268, 0.0758, 0.3086], ["N", 0.0709, 0.6233, 0.7683], ["Al", 0.5953, 0.1388, 0.4127], ["Al", 0.9074, 0.4217, 0.3847], ["Al", 0.7711, 0.3018, 0.3004], ["Al", 0.5843, 0.8738, 0.8513], ["Al", 0.9427, 0.4125, 0.4982], ["O", 0.8572, 0.029, 0.3734], ["Al", 0.4201, 0.079, 0.6469], ["O", 0.7355, 0.8396, 0.864], ["O", 0.3443, 0.8499, 0.7478], ["Al", 0.1421, 0.2505, 0.8549], ["Al", 0.9615, 0.2112, 0.6942], ["Al", 0.0956, 0.3973, 0.3218], ["Al", 0.4121, 0.626, 0.2609], ["O", 0.0865, 0.358, 0.8856], ["Al", 0.6742, 0.7224, 0.3105], ["O", 0.8047, 0.1266, 0.6406], ["Al", 0.6816, 0.659, 0.6098], ["Al", 0.7019, 0.9278, 0.7448], ["N", 0.6359, 0.4695, 0.615], ["Al", 0.1593, 0.713, 0.413], ["Al", 0.5322, 0.1433, 0.8386], ["O", 0.8009, 0.3654, 0.6086], ["O", 0.2799, 0.5306, 0.3117], ["N", 0.4516, 0.8068, 0.2902], ["O", 0.3903, 0.4821, 0.4243], ["N", 0.0413, 0.8156, 0.7195], ["Al", 0.7079, 0.3891, 0.6595], ["N", 0.8236, 0.8496, 0.6425], ["Al", 0.747, 0.4565, 0.5626], ["O", 0.2673, 0.8987, 0.3981], ["H", 0.1792, 0.5504, 0.2172], ["H", 0.2522, 0.1901, 0.2111], ["H", 0.3008, 0.6573, 0.1794], ["H", 0.7989, 0.8928, 0.2407], ["H", 0.8752, 0.3889, 0.8549], ["H", 0.7719, 0.8331, 0.8964], ["H", 0.1491, 0.1241, 0.933], ["H", 0.1466, 0.4343, 0.9075]]}, "definitions": "The barrier for holes is the channel's valence edge less the insulator's, and that for electrons is the insulator's conduction edge less the channel's. By our own rule, the glass's valence edge passes over one filled level for every 20 anions, which in oxides usually puts it 0.2 to 0.7 eV under the highest, and with nitrogen can put it further. Its conduction edge passes over up to as many empty levels that are spread over fewer than ten atoms.", "run_times": ["r²SCAN and HSE06 on the channel in our DFT code, 2 runs (3 to 12 atoms): 8 to 30 s each on 16 vCPUs (AMD EPYC, Intel Xeon).", "melt, quench and vibrations of the glass with PET-MAD, 6 runs (132 atoms): 2,852 to 2,933 s each on 4 vCPUs (AMD EPYC).", "r²SCAN relaxation of the glass in our DFT code, 6 runs (132 atoms): 133 to 817 s each on 16 vCPUs (AMD EPYC, Intel Xeon).", "levels of the glass in our DFT code, once with HSE06 and twice with dielectric-dependent PBE0, 6 runs (132 atoms): 118 to 254 s each on 16 vCPUs (AMD EPYC, Intel Xeon).", "melt and quench of the film with PET-MAD, 16 runs (163 atoms): 1,127 to 2,850 s each on 4 vCPUs (AMD EPYC, Intel Xeon).", "relaxation of the sheet on the film with PET-MAD and D3, 16 runs (199 atoms): 356 to 459 s each on 4 vCPUs (Intel Xeon).", "r²SCAN+rVV10 relaxation of the stack in our DFT code, 16 runs (199 atoms): 49 to 370 s each on 16 vCPUs (AMD EPYC, Intel Xeon)."]}